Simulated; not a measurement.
{"formula": "RbTlMnCl4", "space_group": "P2_1/m", "property": "altermagnetism and spin splitting", "method": {"name": "r²SCAN+U+rVV10 (U = 1.7 eV on Mn)", "program": "dft", "known_error": "Its classing of a given order agreed with a second analysis for all 137 antiferromagnets in our tests, so it is as sure as the calculated order and structure."}, "notes": ["These values belong to the calculated collinear order, which may well not be the real one, and another order would have others.", "In the calculated order, spins are opposed in half of the Mn–Mn pairs at 5.88 Å and in half at 5.93 Å. The real crystal's pattern can be another.", "The values leave out spin–orbit coupling.", "The remaining notes are on the crystal's structure and ground state.", "In our tests on five chlorides and bromides, the gap in r²SCAN with a U was up to 1.5 eV too narrow.", "With spin–orbit coupling a gap in r²SCAN+U+rVV10 is usually too narrow, so it needn't be nearer the real one than the gap without.", "r²SCAN+U+rVV10 can choose the wrong magnetic order, or give one to a crystal that really has none."], "values": {"is_altermagnet": false, "largest_spin_moment_within_a_sphere_μB": 4.28}, "structure": {"cell": {"a": 6.902, "b": 7.024, "c": 9.104, "beta": 110.13}, "sites": [["Rb", "2e", 0.1921, 0.25, 0.0327], ["Tl", "2e", 0.3015, 0.25, 0.5825], ["Mn", "2e", 0.7949, 0.25, 0.2284], ["Cl", "2e", 0.5628, 0.25, 0.3634], ["Cl", "2e", 0.6356, 0.25, 0.952], ["Cl", "4f", -0.0279, 0.4932, 0.7087]], "relaxed_in": "r²SCAN+U+rVV10 (U = 1.7 eV on Mn)", "starting_structure": "a calculated one from the Alexandria database"}, "ground_state": {"method": "r²SCAN+U+rVV10", "program": "dft", "energy_above_hull_meV_per_atom": 59, "magnetic_order": "antiferromagnetic"}, "notes_on_the_results": {"notes": ["It isn't an altermagnet, since a translation takes one spin's atoms to the other's, which makes the two spins' bands the same at every k-point. None of the orders that were searched is one."]}}